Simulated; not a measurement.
{"formula": "C33H20", "space_group": "I-4", "property": "relaxed structure and formation energy", "method": {"name": "r²SCAN+rVV10", "program": "dft", "known_error": "On molecular and organic crystals with hydrogen in our tests, none with a Hubbard U, it put 14 formation energies 0.1 eV per atom below their measured enthalpies, and made volumes 5% too small, on average. Its competing phases and elements may have used any of our builds. Put on one zero, their energies agreed within 0.13 meV per atom in nine of ten, but about one magnetic run in fifty ended in another state."}, "notes": ["The hull is built from a list of measured and predicted phases of these elements, in the same method. Most of those were relaxed by a learned potential and then loosely by DFT, which in a few left the potential's cell as it was.", "The formation energy leaves out zero-point energy, which matters with so much hydrogen.", "The cohesive energy is relative to free atoms, and not to free molecules.", "An organic compound can lie far above the hull and still keep, since its bonds change only over high barriers.", "The groups are judged by their atoms' distances, and leave out bonds to metals.", "A label such as C1 counts that element's sites, in the structure's order.", "The formation energy is relative to graphite and H₂ molecules.", "Our list of phases has no other structure of this formula, so none was compared.", "In a crystal of molecules, the gap in r²SCAN+rVV10 was typically 35 to 45% narrower than by G₀W₀ in our tests."], "structure": {"cell": {"a": 12.632, "c": 6.984}, "sites": [["C", "2a", 0, 0, 0], ["C", "8g", 0.0146, 0.2081, 0.3969], ["C", "8g", 0.0315, 0.9067, 0.1306], ["C", "8g", 0.0361, 0.122, 0.2808], ["C", "8g", 0.0775, 0.7318, 0.3681], ["C", "8g", 0.0625, 0.3799, 0.9283], ["C", "8g", 0.0996, 0.6411, 0.481], ["C", "8g", 0.1241, 0.8485, 0.1064], ["C", "8g", 0.1473, 0.7628, 0.2233], ["H", "8g", -0.007, 0.364, 0.8465], ["H", "8g", 0.0688, 0.2292, 0.5112], ["H", "8g", 0.0762, 0.8927, 0.6932], ["H", "8g", 0.1298, 0.1808, 1.0024], ["H", "8g", 0.2202, 0.719, 0.2019]], "relaxed_in": "r²SCAN+rVV10", "before_relaxation": {"source": "a measured one from the Crystallography Open Database", "space_group": "I-4", "cell": {"a": 12.92, "c": 7.236}, "sites": [["C", "2a", 0, 0, 0], ["C", "8g", 0.0171, 0.2001, 0.3884], ["C", "8g", 0.0285, 0.9083, 0.1272], ["C", "8g", 0.038, 0.1184, 0.273], ["C", "8g", 0.0723, 0.7411, 0.3661], ["C", "8g", 0.0833, 0.3836, 0.9212], ["C", "8g", 0.0952, 0.6547, 0.4839], ["C", "8g", 0.1184, 0.8502, 0.1088], ["C", "8g", 0.1398, 0.7684, 0.2262], ["H", "8g", 0.0272, 0.367, 0.8465], ["H", "8g", 0.0665, 0.217, 0.4896], ["H", "8g", 0.0762, 0.9, 0.7062], ["H", "8g", 0.1332, 0.1656, 0.9839], ["H", "8g", 0.202, 0.7273, 0.2055]]}}, "values": {"formation_energy_eV_per_atom": 0.215, "energy_above_hull_meV_per_atom": 337, "cohesive_energy_eV_per_atom": 5.47, "band_gap_eV": 3.49, "gap_is_direct": false, "least_direct_gap_eV": 3.51, "density_g_per_cm3": 1.24, "volume_Å3_per_atom": 10.51, "magnetic_order": "none", "covalent_groups_of_non_metals_per_formula_unit": {"C33H20": 1}, "dimensions_of_bonding": 0, "is_polar": false, "nearest_neighbours_Å": {"C–H": 1.07, "C–C": 1.21}, "neighbours": {"C1": "4 C at 1.54 Å", "C2, C4, C8 and C9": "1 H at 1.08 Å and 2 C at 1.38 to 1.40 Å (C–C–C 120 to 122°)", "C3": "3 C (1 at 1.39, 1 at 1.40 and 1 at 1.54 Å)", "C5": "3 C (2 at 1.40 and 1 at 1.42 Å)", "C6": "1 H at 1.07 Å and 1 C at 1.21 Å", "C7": "2 C at 1.21 and 1.42 Å (178° apart)", "H1, H2, H3, H4 and H5": "1 C at 1.07 to 1.08 Å"}, "lowest_mixture_of_other_formulas": [{"formula": "C", "share_of_atoms": 0.528}, {"formula": "CH4", "space_group": "I-43m", "share_of_atoms": 0.472, "formation_energy_eV_per_atom": -0.258, "structure_is_from": "the Materials Project"}], "energy_above_that_mixture_meV_per_atom": 337}, "measured": ["Measured at an unlisted temperature: a = 12.920 Å and c = 7.236 Å (Galoppini and Gilardi, Chemical Communications, 1999; COD 7110390). The relaxed volume is 7.7% smaller. In the measured cell, the relaxed fractional coordinates put every atom but H within 0.28 Å of its measured place, and every H within 0.45 Å. A measured place of H is often rough, above all where it was found with X-rays, which hardly see H and put it too near the atom that it is bonded to.", "Measured: volume 11.39 Å³/atom (293 K, diffraction)."], "notes_on_the_results": {"notes": ["DFT reaches this structure both by itself and after a learned potential has taken the relaxation's first steps. No distortion of lower symmetry was looked for, except any that an order of spins or orbitals brings, so the crystal may be unstable against one.", "Its volume ends 8% smaller than in the measured structure from which it began. The calculation leaves out thermal and zero-point expansion.", "The strongest bonds, judged by their lengths, form separate C₃₃H₂₀ groups, and the shortest contact between those is H–H at 2.49 Å. Between atoms other than H it is C–C at 3.42 Å.", "No moments survive from a start with parallel spins.", "The band gap is indirect, from the zone-boundary point k = (1, 0, 0) to a point near k = (0.07, 0, 0.53). The least direct gap lies at a point near k = (0.05, 0, 0.56). Here k is in the reciprocal axes of the conventional cell."]}, "run_times": {"relaxation_and_ground_state": ["The learned potential PET-MAD, first guess at the structure, which DFT may not use (53 atoms): 39 s on 4 vCPUs (AMD EPYC).", "r²SCAN+rVV10 single point, 2 runs (53 atoms, 24 k-points, spin-polarised): 14 to 15 s each on 16 vCPUs (AMD EPYC).", "r²SCAN+rVV10 relaxation, 4 runs (53 atoms): from 14 s (81 k-points, 2 steps) to 31 s (24 k-points, 12 steps) on 16 vCPUs (AMD EPYC), summing to 81 s.", "r²SCAN+rVV10 single point with band energies, 4 runs (53 atoms, 24 k-points): from 12 s (bands at 17 k-points) to 22 s (bands at 34 k-points) on 16 vCPUs (AMD EPYC), summing to 71 s.", "Together these used 51 vCPU-minutes."]}}